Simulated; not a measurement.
{"formula": "Lu2(CN2)3", "space_group": "R-3c", "property": "Seebeck coefficient against doping and temperature", "of": {"carriers": "holes"}, "method": {"name": "Boltzmann equation at a constant relaxation time, on r²SCAN's bands with spin–orbit coupling", "program": "The DFT code and BoltzTraP2 26.3.1", "known_error": "In our only tests with gaps over 1 eV in r²SCAN, on three oxides and TiCoSb, whose gaps reach 2.2 eV, it fell short of all 14 measured coefficients, typically by a third. Our checks add no k-points between the lines that a note describes, so a value can occasionally be off by several times what they show, above all where many bands cross near an edge, as in a supercell."}, "notes": ["Each mass is that of one parabolic band with as many holes and the same conductivity or Seebeck coefficient.", "The values without an axis are for grains of all orientations side by side.", "While one sign of carrier conducts, the coefficient depends on how the relaxation time changes with energy, and not on its length. The second set of values has scattering in proportion to the density of states, which in doped crystals missed measurements by more, nearly always falling short, and sometimes had the wrong sign.", "Doping only moves the Fermi level in the static crystal's bands, which is crude at 10²¹ per cm³. Phonon drag and polarons are left out, and whether the crystal can be so doped or so heated isn't calculated.", "The remaining notes are on the crystal's structure and ground state.", "The gap in r²SCAN is typically 20 to 30% too narrow, by our tests."], "caution": "Some of these results are doubtful; see the notes after them.", "structure": {"cell": {"a": 6.269, "c": 29.46}, "sites": [["Lu", "12c", 0, 0, 0.1641], ["C", "18e", 0.2965, 0, 0.25], ["N", "36f", 0.0042, 0.4099, 0.9559]], "relaxed_in": "r²SCAN", "starting_structure": "a measured one from the Crystallography Open Database"}, "values": {"net_doping_per_cm3": [1e+18, 1e+19, 1e+20, 1e+21], "seebeck_coefficient_microvolt_per_K": {"300 K": [724, 526, 329, 145], "600 K": [796, 598, 399, 204], "900 K": [829, 631, 433, 235]}, "seebeck_coefficient_with_scattering_by_density_of_states_microvolt_per_K": {"300 K": [676, 478, 280, 100], "600 K": [761, 563, 365, 174], "900 K": [805, 607, 409, 213]}, "seebeck_coefficient_by_axis_microvolt_per_K": {"a": {"300 K": [758, 559, 362, 173], "600 K": [818, 620, 421, 222], "900 K": [844, 646, 448, 248]}, "c": {"300 K": [708, 510, 313, 129], "600 K": [781, 583, 385, 190], "900 K": [818, 620, 421, 224]}}, "conductivity_over_relaxation_time_1e18_per_ohm_m_s": {"300 K": [0.013, 0.13, 1.3, 12], "600 K": [0.0096, 0.096, 0.96, 8.8], "900 K": [0.0074, 0.074, 0.74, 7.0]}, "conductivity_over_relaxation_time_by_axis_1e18_per_ohm_m_s": {"a": {"300 K": [0.0064, 0.064, 0.64, 6.5], "600 K": [0.0058, 0.058, 0.58, 5.6], "900 K": [0.0048, 0.048, 0.48, 4.7]}, "c": {"300 K": [0.028, 0.27, 2.7, 22], "600 K": [0.017, 0.17, 1.7, 15], "900 K": [0.013, 0.13, 1.2, 12]}}, "fermi_level_below_the_valence_band_top_eV": {"300 K": [-0.16, -0.1, -0.04, 0.03], "600 K": [-0.38, -0.26, -0.14, -0.01], "900 K": [-0.61, -0.43, -0.25, -0.07]}, "conductivity_mass_in_electron_masses": {"300 K": [2.1, 2.1, 2.1, 2.4], "600 K": [2.9, 2.9, 3.0, 3.2], "900 K": [3.8, 3.8, 3.8, 4.1]}, "seebeck_mass_in_electron_masses": {"300 K": [6.0, 6.0, 6.0, 5.8], "600 K": [5.2, 5.2, 5.2, 5.0], "900 K": [4.5, 4.5, 4.5, 4.3]}, "highest_power_factor_over_relaxation_time_1e10_W_per_m_K2_s": {"300 K": 25, "600 K": 37, "900 K": 38}, "doping_at_that_power_factor_per_cm3": {"300 K": 8e+20, "600 K": 1e+21, "900 K": 1e+21}, "seebeck_coefficient_at_that_power_factor_microvolt_per_K": {"300 K": 165, "600 K": 204, "900 K": 235}, "gap_of_these_bands_eV": 4.47}, "ground_state": {"method": "r²SCAN", "program": "dft", "energy_above_hull_meV_per_atom": 0, "magnetic_order": "none"}, "notes_on_the_results": {"notes": ["The bands have a gap of 4.47 eV, against a gap of 4.51 eV without spin–orbit coupling.", "Within 0.3 eV of their top, the valence bands have maxima at the zone-boundary point k = (0, 0.5, 1) (3 valleys), at a point near k = (0, 0, 0.92) (2 valleys, 0.09 eV lower), at the zone-boundary point k = (0, 0, 1.5) (one valley, 0.15 eV lower), at the zone-boundary point k = (0, 0.5, 1) (3 valleys, 0.20 eV lower) and further off at other points. Here k is in the reciprocal axes of the conventional cell. Valleys with a barrier of under 15 meV between them count as one. Where two bands cross, the interpolation can make the crossing look like a valley.", "The sums count the calculated bands' states within 1.2 eV of the band edges, with BoltzTraP2's limit on the Fermi function's argument (fd._FD_XMAX) set to 60. For the second set, our script finds the mean squared velocity at each energy in bins of 0.005 meV, on up to eight randomly shifted k-meshes.", "BoltzTraP2 interpolated the bands from 546 k-points that symmetry leaves distinct, and misses further points near the edges by about 1 meV. The crystal's lattice planes lie up to 9.8 Å apart, so each k-point near a band edge was put on a line of 12 across the zone, at right angles to those planes. As a check, the sums were repeated with lines of half as many, and with a Fourier series that is smoother from one line to the next, each time with other random shifts. That changes the given tables of Seebeck coefficients and conductivities by 1% or less, with a coefficient's size taken as at least 86 μV/K and at most 500.", "The highest power factor is sought among the dopings of 10¹⁷ to 10²¹ per cm³ that give the coefficient the carriers' own sign, and leave the Fermi level within 0.5 eV of the gap. At 600 and 900 K it is still rising at one of those limits."]}, "run_times": {"this_property": ["r²SCAN+SOC single point with band energies, 3 runs (22 atoms, 32 k-points): from 18 s (bands at 16 k-points) to 98 s (bands at 151 k-points) on 16 vCPUs (Intel Xeon), summing to 3.5 min.", "r²SCAN+SOC single point with band energies, 2 runs (22 atoms, 32 k-points): 68 s (bands at 151 k-points) and 80 s (bands at 152 k-points) on 16 vCPUs (Intel Xeon).", "BoltzTraP2, band interpolation and Boltzmann transport, 3 runs (22 atoms, 18 bands): from 14 s (516 irreducible k-points) to 20 s (546 irreducible k-points) on 4 vCPUs (AMD EPYC), summing to 52 s.", "BoltzTraP2, band interpolation and search for valleys (22 atoms, 18 bands, 249 irreducible k-points): 2 s on 4 vCPUs (AMD EPYC).", "Together these used 99 vCPU-minutes."]}}